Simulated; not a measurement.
{"formula": "CuNbO3", "space_group": "C2/m", "property": "Seebeck coefficient against doping and temperature", "of": {"carriers": "electrons"}, "method": {"name": "Boltzmann equation at a constant relaxation time, on r²SCAN's bands with spin–orbit coupling", "program": "The DFT code and BoltzTraP2 26.3.1"}, "notes": ["BoltzTraP2 interpolated the bands from 144 k-points that symmetry leaves distinct, and misses further points near the edges by about 1 meV.", "Each mass is that of one parabolic band with as many electrons and the same conductivity or Seebeck coefficient. Those are of the electrons alone, and count the undoped crystal's own among them.", "While one sign of carrier conducts, the coefficient depends on how the relaxation time changes with energy, and not on its length. The second set of values has scattering in proportion to the density of states, which in doped crystals missed measurements by more, nearly always falling short, and sometimes had the wrong sign.", "The highest power factor is sought among the dopings of 10¹⁷ to 10²¹ per cm³ that give the coefficient the carriers' own sign, and leave the Fermi level within 0.5 eV of the gap.", "Doping only moves the Fermi level in the static crystal's bands, which is crude at 10²¹ per cm³. Phonon drag and polarons are left out, and whether the crystal can be so doped or so heated isn't calculated.", "The remaining notes are on the crystal's structure and ground state.", "r²SCAN binds monovalent Cu in oxides too weakly against divalent Cu and the metal, by about 0.1 eV for each Cu atom in our test against measurement. So it makes Cu₂O unstable against CuO and Cu, though the real one is stable.", "r²SCAN puts Cu's and Ag's filled d levels too high, so such a compound's gap is typically 0.8 to 1.5 eV too narrow, and can close."], "caution": "Some of these results are doubtful; see the notes after them.", "structure": {"cell": {"a": 9.545, "b": 8.549, "c": 6.746, "beta": 90.47}, "sites": [["Cu", "4g", 0, 0.1536, 0], ["Cu", "4i", 0.2184, 0, 0.2057], ["Nb", "4h", 0, 0.2015, 0.5], ["Nb", "4i", 0.2519, 0, 0.7297], ["O", "4i", 0.1287, 0, 0.4435], ["O", "4i", 0.3161, 0, 0.9803], ["O", "8j", 0.0956, 0.1636, 0.761], ["O", "8j", 0.131, 0.3381, 0.3913]], "relaxed_in": "r²SCAN", "starting_structure": "a measured one from the Crystallography Open Database"}, "values": {"net_doping_per_cm3": [1e+18, 1e+19, 1e+20, 1e+21], "seebeck_coefficient_microvolt_per_K": {"300 K": [-734, -535, -337, -136], "600 K": [-761, -562, -363, -157], "900 K": [-542, -562, -372, -164]}, "seebeck_coefficient_with_scattering_by_density_of_states_microvolt_per_K": {"300 K": [-711, -513, -318, -140], "600 K": [-768, -570, -371, -170], "900 K": [-626, -581, -388, -184]}, "seebeck_coefficient_by_axis_microvolt_per_K": {"best conducting": {"300 K": [-742, -544, -345, -141], "600 K": [-763, -564, -365, -157], "900 K": [-662, -566, -370, -162]}, "second": {"300 K": [-690, -491, -293, -100], "600 K": [-747, -549, -351, -154], "900 K": [-416, -561, -376, -176]}, "third": {"300 K": [-728, -530, -332, -138], "600 K": [-762, -567, -368, -158], "900 K": [382, -463, -399, -204]}}, "conductivity_over_relaxation_time_1e18_per_ohm_m_s": {"300 K": [0.0075, 0.075, 0.74, 6.6], "600 K": [0.0054, 0.054, 0.54, 4.8], "900 K": [0.0091, 0.043, 0.41, 3.7]}, "conductivity_over_relaxation_time_by_axis_1e18_per_ohm_m_s": {"best conducting": {"300 K": [0.019, 0.19, 1.8, 17], "600 K": [0.014, 0.14, 1.4, 13], "900 K": [0.021, 0.11, 1.1, 9.5]}, "second": {"300 K": [0.0035, 0.034, 0.33, 2.3], "600 K": [0.002, 0.02, 0.19, 1.6], "900 K": [0.0035, 0.015, 0.15, 1.3]}, "third": {"300 K": [0.00056, 0.0056, 0.055, 0.45], "600 K": [0.00041, 0.0041, 0.041, 0.36], "900 K": [0.0023, 0.0037, 0.033, 0.3]}}, "undoped_seebeck_coefficient_microvolt_per_K": {"600 K": -668, "900 K": -428}, "undoped_seebeck_coefficient_with_scattering_by_density_of_states_microvolt_per_K": {"600 K": -862, "900 K": -562}, "undoped_seebeck_coefficient_by_axis_microvolt_per_K": {"best conducting": {"600 K": -961, "900 K": -644}, "second": {"600 K": -231, "900 K": 188}, "third": {"600 K": 618, "900 K": 114}}, "undoped_conductivity_over_relaxation_time_1e18_per_ohm_m_s": {"600 K": 0.00012, "900 K": 0.007}, "undoped_conductivity_over_relaxation_time_by_axis_1e18_per_ohm_m_s": {"best conducting": {"600 K": 0.00027, "900 K": 0.015}, "second": {"600 K": 5.2e-05, "900 K": 0.0031}, "third": {"600 K": 4.4e-05, "900 K": 0.0027}}, "undoped_carriers_of_each_sign_per_cm3": {"600 K": 1.8e+16, "900 K": 1.3e+18}, "fermi_level_above_the_conduction_band_bottom_eV": {"300 K": [-0.17, -0.11, -0.04, 0.03], "600 K": [-0.38, -0.26, -0.14, 0.0], "900 K": [-0.55, -0.42, -0.24, -0.04]}, "conductivity_mass_in_electron_masses": {"300 K": [3.7, 3.7, 3.8, 4.2], "600 K": [5.2, 5.2, 5.2, 5.8], "900 K": [6.7, 6.8, 6.8, 7.6]}, "seebeck_mass_in_electron_masses": {"300 K": [6.4, 6.4, 6.3, 5.3], "600 K": [4.0, 4.0, 3.9, 3.3], "900 K": [2.8, 2.8, 2.8, 2.3]}, "highest_power_factor_over_relaxation_time_1e10_W_per_m_K2_s": {"300 K": 14, "600 K": 13, "900 K": 11}, "doping_at_that_power_factor_per_cm3": {"300 K": 6e+20, "600 K": 6e+20, "900 K": 7e+20}, "seebeck_coefficient_at_that_power_factor_microvolt_per_K": {"300 K": -187, "600 K": -200, "900 K": -201}, "gap_of_these_bands_eV": 1.22}, "ground_state": {"method": "r²SCAN", "program": "dft", "energy_above_hull_meV_per_atom": 32, "magnetic_order": "none"}, "notes_on_the_results": {"notes": ["The undoped crystal's own electrons and holes change the coefficient by 10 μV/K or more up to 10¹⁸ per cm³ at 900 K, and the second set's often at heavier doping and lower temperature too. Those values hang on the gap, and on giving electrons and holes the same relaxation time. r²SCAN usually makes a gap too narrow. HSE06 gives these bands a gap of 2.19 eV.", "The bands have a gap of 1.22 eV, against a gap of 1.23 eV without spin–orbit coupling.", "Within 0.3 eV of their bottom, the conduction bands have minima at a point near k = (0.02, 0.58, 0.02) (2 valleys). Here k is in the reciprocal axes of the conventional cell. Valleys with a barrier of under 15 meV between them count as one.", "The undoped values hang on the gap, and the coefficient above all on the assumption that electrons and holes have the same relaxation time. At 600 K they hold only for a perfect crystal, since a real one's defects can outnumber so few carriers. At 600 K the coefficient can be tens of μV/K off, since the sums count no state over 18 kT from the Fermi level. At 300 K the gap is too wide for the sums to give them.", "The values without an axis are for grains of all orientations side by side. In so low a symmetry the axes are the conductivity's principal ones, which are found anew at each doping and temperature. It can conduct under 5% as well along the third as it does at best, so the coefficient there is of little use, and a few carriers of the other sign can set it."], "on_the_method": {"known_error": "In our only tests with gaps over 1 eV in r²SCAN, on three oxides and TiCoSb, whose gaps reach 2.2 eV, it fell short of all 14 measured coefficients, typically by a third."}}, "run_times": {"this_property": ["r²SCAN+SOC single point with band energies, 2 runs (20 atoms, 36 k-points): 30 s (bands at 46 k-points) and 61 s (bands at 138 k-points) on 16 vCPUs (AMD EPYC).", "BoltzTraP2, band interpolation and Boltzmann transport (20 atoms, 21 bands, 144 irreducible k-points): 5 s on 4 vCPUs (AMD EPYC).", "BoltzTraP2, band interpolation and search for valleys (20 atoms, 21 bands, 144 irreducible k-points): 2 s on 4 vCPUs (AMD EPYC).", "Together these used 25 vCPU-minutes."]}}